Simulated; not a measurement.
{"material": "amorphous SiO₂/largely crystalline HfO₂ with an oxide layer of 50% Na and 50% Tc, at 10.9×10¹⁴ cations/cm²", "family": "thinner and thicker dipole layers between amorphous silica and largely crystalline hafnia", "design": {"dopant": "Na", "codopant": "Tc", "share": 50, "cations": 12}, "added_cations_1e14_per_cm2": {"Na": 5.44, "Tc": 5.44}, "method": "Learned potentials made this structure. NEP89 quenched the two films, and PET-MAD relaxed them, and then, with every mass set to 25 u, melted the middle of the stack at 5000 K, held it at 3200 K for 4.5 ps, cooled it to 1400 K in 9 ps and then to 100 K, and relaxed it. r²SCAN at 500 eV (PAW, Γ point, dipole correction) then relaxed it for up to 12 steps, towards 0.12 eV/Å. Atoms tagged 0 stayed where the potentials put them, and those tagged 2 moved as one body. The undoped stacks' and crystalline oxides' values were calculated beforehand in the DFT code, with the same PAW files. A threshold shift is the vacuum step of a blank, which is the same stack with a layer of HfO₂, less this stack's. In trials with Tc alone, at eight cations a cell, no chain of bonds joined the silica to the hafnia in 8 of 11 cells. The shift of such a cell is that of two separate faces with the oxide between them, and not of a bonded gate stack. The blank's layer has as many cations as this one. What HSE06 adds to the blank is taken from a blank with eight. No cell was tested for whether bonds still join the silica to the hafnia.", "check_against_measurements": "At this dose the method failed its check. With La, Al and Y, mean shifts from the blank were 0.37 V off, where predicting no shift gives 0.29, though the three came out in the measured order. From the stack with no layer, which wasn't the check's zero, they were 0.20 V off. The measured values were interpolated or scaled from other doses, and the other elements and quantities are unchecked at this one. No measured shift was compared for Na. No measured shift was compared for Tc.", "limits": "There is no silicon channel, gate metal or fixed charge, and the layer was put at the interface by hand. The potentials have no explicit long-range electrostatics. PET-MAD's energies favour large dipoles more than r²SCAN's do, so it probably exaggerates differences between layers. The slab's free faces can set its gap. The melt's height is fixed by an assumed volume for each oxide, which the added thickness mostly repeats.", "note": "This is one small glass. Its step scatters from glass to glass by 0.6 to 1.2 V, depending on the layer, so only the mean of many is a prediction. A state's shares are as the DFT code divides it among the atoms, and another division would give other shares.", "zero_of_the_shifts": "The blank only adds HfO₂ to HfO₂, which should shift nothing, yet its vacuum step lies 0.41 ± 0.05 V from that of the stack with no layer, for an unknown cause. So the zero of these shifts is unsure by about that much, and those from the blank were mostly more negative than the measured ones.", "r2SCAN": {"vacuum_step_hafnia_less_silica_eV": -0.13, "slab_gap_eV": 1.381, "highest_filled_state_shares": {"Si": 0.0, "O": 0.95, "Hf": 0.04, "Na": 0.0, "Tc": 0.0}, "lowest_empty_state_shares": {"Si": 0.01, "O": 0.5, "Hf": 0.0, "Na": 0.0, "Tc": 0.49}, "threshold_shift_V": -1.557, "largest_force_left_eV_per_angstrom": 0.945, "dopants": {"Na": {"effective_coordination_number": 4.2, "oxygen_bond_angstrom": 2.345, "share_of_its_oxygens_on_Si": 0.3, "share_of_its_oxygens_on_Hf": 0.39}, "Tc": {"effective_coordination_number": 3.88, "oxygen_bond_angstrom": 1.724, "share_of_its_oxygens_on_Si": 0.04, "share_of_its_oxygens_on_Hf": 0.36}}, "Si_O_Si_bridges": 46, "oxygens_on_one_Si": 4, "O_O_bonds": 0}, "structure_from_the_learned_potentials": {"cell_angstrom": [10.5, 10.5, 32.0], "elements": "Si O Si O O O O O O Si O O O O Si Si O Si O Si O O O O Si O Si Si O O Si O O Si Si Si O O O Si O Si O O O Si Si Si Si O O O O O O O O O O O Si Si O O Si O O Si O O O O Hf O O O O O O O O O O O Hf Hf Hf O Hf O O O O O Hf Hf O O Hf O Hf O O O Hf O O O O Hf Hf O O Hf O O O O Hf Hf O O Hf Hf O O Hf O O Hf O O O Hf Hf O O O Hf O Hf O Hf O O Na O Na O Tc Tc Tc O O Tc O O O O Na O O O O Na O Na O O Tc O O O Tc Na O O O O O", "tags": "111010101100101011100001100001100000100110101101111001101110001000011100111121222112111212221112212122221211222122212111211211122111122112212222111111111111111111111111111111111111", "positions_angstrom": [[5.174, 9.664, 11.322], [0.045, 0.61, 10.137], [2.425, 8.672, 12.495], [9.895, 1.526, 6.118], [6.831, 2.847, 11.523], [2.95, 8.216, 5.395], [3.616, 0.359, 16.253], [3.954, 6.67, 8.82], [9.454, 3.4, 11.098], [0.074, 0.204, 11.723], [7.539, 0.433, 5.349], [5.524, 9.154, 5.32], [1.389, 9.874, 12.103], [8.316, 4.594, 7.761], [7.937, 9.236, 11.331], [4.426, 3.384, 8.643], [1.16, 4.026, 12.755], [6.996, 5.24, 8.559], [1.466, 2.642, 10.543], [0.412, 2.685, 6.66], [1.203, 8.597, 7.307], [1.874, 0.763, 8.285], [1.94, 2.366, 6.244], [6.419, 6.805, 8.35], [8.833, 6.591, 12.134], [10.326, 4.081, 6.096], [7.068, 9.426, 5.791], [8.041, 10.284, 8.39], [0.317, 2.795, 8.289], [5.244, 8.692, 9.994], [0.405, 3.021, 11.801], [9.375, 7.399, 7.341], [2.1, 6.208, 6.89], [9.219, 7.242, 5.723], [4.06, 9.236, 6.05], [2.875, 1.327, 7.095], [0.119, 1.59, 12.559], [3.12, 4.274, 8.315], [8.546, 5.795, 5.398], [7.947, 3.977, 11.246], [6.564, 9.404, 12.154], [1.636, 7.568, 6.117], [8.132, 7.629, 11.126], [5.764, 4.244, 8.29], [7.486, 4.991, 10.071], [5.24, 2.306, 11.497], [8.265, 1.59, 6.226], [5.077, 7.816, 8.64], [0.905, 6.996, 10.518], [4.531, 3.102, 10.216], [7.728, 10.014, 9.922], [0.289, 7.352, 5.19], [3.415, 0.221, 6.051], [10.379, 6.439, 11.677], [3.926, 9.259, 12.247], [9.588, 9.929, 8.054], [8.142, 5.141, 12.412], [5.187, 0.744, 10.983], [9.243, 9.837, 12.052], [7.849, 1.303, 7.805], [10.303, 8.498, 8.104], [2.657, 5.803, 8.364], [1.483, 5.869, 9.505], [7.112, 9.356, 7.423], [8.732, 4.411, 6.217], [4.313, 8.902, 7.601], [8.168, 8.371, 5.189], [0.944, 1.686, 9.306], [4.398, 2.673, 12.764], [0.078, 8.078, 9.645], [4.19, 2.051, 7.741], [7.878, 3.098, 5.724], [2.547, 0.498, 19.332], [5.701, 3.442, 20.682], [2.449, 0.894, 21.151], [7.808, 3.056, 19.243], [0.684, 4.225, 26.81], [0.617, 3.238, 23.033], [4.186, 4.225, 26.81], [0.685, 9.474, 26.81], [9.437, 1.816, 24.801], [4.2, 0.791, 23.234], [3.03, 9.062, 19.293], [7.686, 9.473, 26.81], [7.532, 9.941, 21.36], [4.202, 4.661, 21.404], [5.762, 7.331, 22.375], [4.187, 9.473, 26.81], [4.661, 8.04, 19.278], [5.936, 9.791, 24.99], [5.934, 1.818, 24.801], [9.437, 9.79, 24.99], [1.052, 8.531, 22.71], [6.218, 1.547, 17.086], [0.637, 4.592, 21.631], [2.435, 8.323, 26.381], [4.182, 7.033, 26.748], [0.714, 1.0, 18.762], [9.437, 3.074, 26.383], [2.123, 6.534, 21.202], [4.186, 5.658, 25.28], [7.688, 4.224, 26.811], [7.688, 7.032, 26.751], [4.187, 1.784, 26.757], [7.849, 4.373, 20.929], [2.435, 4.542, 24.992], [5.954, 8.671, 20.627], [4.25, 1.357, 18.791], [9.437, 4.538, 24.988], [5.936, 3.073, 26.384], [9.437, 8.322, 26.382], [7.34, 8.458, 22.713], [0.686, 7.032, 26.754], [4.187, 0.411, 25.285], [2.43, 7.069, 24.797], [4.084, 5.899, 23.076], [0.687, 1.783, 26.756], [8.61, 7.166, 13.677], [6.114, 1.806, 19.39], [9.388, 1.554, 19.412], [2.438, 1.821, 24.802], [4.232, 6.802, 17.588], [9.567, 1.821, 22.695], [2.436, 3.075, 26.385], [7.682, 0.628, 23.132], [7.759, 3.096, 22.488], [2.487, 2.005, 22.749], [5.937, 4.541, 24.992], [5.937, 7.066, 24.798], [5.865, 2.032, 22.757], [6.727, 5.656, 22.091], [0.731, 0.754, 23.224], [9.864, 3.025, 20.815], [7.687, 0.408, 25.283], [0.685, 5.66, 25.281], [5.456, 4.311, 17.008], [3.724, 8.31, 22.621], [7.686, 1.782, 26.752], [0.687, 0.411, 25.284], [5.462, 9.318, 17.728], [7.688, 5.658, 25.281], [9.439, 7.066, 24.799], [5.936, 8.323, 26.38], [2.437, 9.794, 24.993], [8.94, 0.684, 14.74], [2.03, 9.09, 15.801], [0.959, 1.526, 15.417], [7.65, 3.505, 16.982], [8.852, 8.357, 20.431], [10.027, 0.811, 16.012], [3.973, 5.072, 17.34], [2.258, 7.365, 22.724], [2.194, 7.534, 11.308], [0.957, 5.888, 23.198], [7.159, 6.286, 14.499], [10.427, 9.726, 16.512], [4.657, 6.477, 20.516], [8.106, 8.186, 17.84], [9.348, 0.483, 21.157], [2.608, 2.487, 14.081], [2.876, 4.792, 16.061], [5.988, 0.834, 21.146], [10.204, 6.652, 18.549], [7.673, 4.813, 15.177], [9.376, 7.449, 22.594], [9.22, 1.831, 17.223], [1.321, 5.973, 13.842], [3.386, 4.449, 18.807], [7.525, 5.941, 19.277], [8.707, 7.236, 19.084], [9.444, 5.584, 21.15], [5.966, 10.137, 15.153], [6.68, 7.254, 15.774], [5.29, 0.138, 16.596], [3.075, 4.237, 11.533], [2.429, 3.762, 21.192], [2.166, 8.047, 13.914], [7.645, 0.432, 19.303], [4.268, 3.26, 22.89], [5.786, 6.068, 13.551]]}, "structure_after_r2SCAN": {"cell_angstrom": [10.5, 10.5, 32.0], "elements": "Si O Si O O O O O O Si O O O O Si Si O Si O Si O O O O Si O Si Si O O Si O O Si Si Si O O O Si O Si O O O Si Si Si Si O O O O O O O O O O O Si Si O O Si O O Si O O O O Hf O O O O O O O O O O O Hf Hf Hf O Hf O O O O O Hf Hf O O Hf O Hf O O O Hf O O O O Hf Hf O O Hf O O O O Hf Hf O O Hf Hf O O Hf O O Hf O O O Hf Hf O O O Hf O Hf O Hf O O Na O Na O Tc Tc Tc O O Tc O O O O Na O O O O Na O Na O O Tc O O O Tc Na O O O O O", "tags": "111010101100101011100001100001100000100110101101111001101110001000011100111121222112111212221112212122221211222122212111211211122111122112212222111111111111111111111111111111111111", "positions_angstrom": [[5.18, 9.667, 11.32], [0.037, 0.625, 10.136], [2.422, 8.705, 12.509], [9.895, 1.526, 6.118], [6.819, 2.883, 11.544], [2.95, 8.216, 5.395], [3.406, 0.635, 15.755], [3.954, 6.67, 8.82], [9.443, 3.409, 11.098], [0.078, 0.231, 11.728], [7.539, 0.433, 5.349], [5.524, 9.154, 5.32], [1.394, 9.903, 12.087], [8.316, 4.594, 7.761], [7.943, 9.258, 11.329], [4.426, 3.384, 8.643], [1.159, 4.066, 12.705], [6.996, 5.238, 8.565], [1.472, 2.653, 10.523], [0.412, 2.685, 6.66], [1.203, 8.597, 7.307], [1.874, 0.763, 8.285], [1.94, 2.366, 6.244], [6.417, 6.802, 8.347], [8.833, 6.612, 12.116], [10.326, 4.081, 6.096], [7.068, 9.426, 5.791], [8.041, 10.284, 8.39], [0.317, 2.795, 8.289], [5.247, 8.693, 9.991], [0.41, 3.048, 11.773], [9.375, 7.399, 7.341], [2.1, 6.208, 6.89], [9.219, 7.242, 5.723], [4.06, 9.236, 6.05], [2.875, 1.327, 7.095], [0.162, 1.621, 12.553], [3.12, 4.274, 8.315], [8.546, 5.795, 5.398], [7.944, 4.006, 11.27], [6.565, 9.387, 12.152], [1.636, 7.568, 6.117], [8.144, 7.652, 11.099], [5.764, 4.244, 8.29], [7.488, 5.008, 10.079], [5.242, 2.303, 11.499], [8.265, 1.59, 6.226], [5.076, 7.815, 8.643], [0.915, 7.011, 10.521], [4.533, 3.095, 10.212], [7.72, 10.031, 9.92], [0.289, 7.352, 5.19], [3.415, 0.221, 6.051], [10.377, 6.44, 11.656], [3.925, 9.272, 12.232], [9.588, 9.929, 8.054], [8.146, 5.175, 12.431], [5.224, 0.745, 10.97], [9.238, 9.879, 12.052], [7.849, 1.303, 7.805], [10.303, 8.498, 8.104], [2.657, 5.803, 8.364], [1.494, 5.886, 9.507], [7.112, 9.356, 7.423], [8.732, 4.411, 6.217], [4.313, 8.902, 7.601], [8.168, 8.371, 5.189], [0.946, 1.689, 9.306], [4.365, 2.642, 12.751], [0.09, 8.092, 9.643], [4.19, 2.051, 7.741], [7.878, 3.098, 5.724], [1.974, 0.847, 19.201], [5.086, 3.673, 20.535], [1.944, 1.358, 20.993], [7.202, 3.307, 19.108], [0.111, 4.559, 26.721], [0.055, 3.59, 22.851], [3.613, 4.559, 26.722], [0.112, 9.808, 26.722], [8.864, 2.15, 24.712], [3.609, 1.111, 23.135], [2.425, 9.402, 19.105], [7.113, 9.807, 26.721], [6.967, 10.233, 21.241], [3.712, 5.01, 21.34], [5.121, 7.698, 22.259], [3.614, 9.808, 26.722], [4.032, 8.353, 19.133], [5.364, 10.125, 24.902], [5.361, 2.152, 24.712], [8.864, 10.125, 24.901], [0.49, 8.898, 22.853], [5.727, 1.843, 16.99], [0.028, 4.993, 21.484], [1.862, 8.657, 26.292], [3.61, 7.368, 26.659], [0.164, 1.455, 18.657], [8.864, 3.408, 26.294], [1.408, 7.094, 21.101], [3.613, 5.993, 25.192], [7.115, 4.558, 26.722], [7.115, 7.366, 26.662], [3.614, 2.118, 26.669], [7.193, 4.62, 20.831], [1.863, 4.877, 24.903], [5.342, 8.932, 20.502], [3.688, 1.598, 18.585], [8.864, 4.872, 24.899], [5.363, 3.408, 26.295], [8.864, 8.657, 26.293], [6.758, 8.722, 22.581], [0.113, 7.366, 26.666], [3.614, 0.746, 25.196], [1.857, 7.403, 24.708], [3.458, 6.288, 22.966], [0.114, 2.117, 26.668], [8.694, 7.303, 13.628], [5.514, 2.046, 19.283], [8.786, 1.873, 19.318], [1.865, 2.155, 24.714], [3.571, 7.18, 17.347], [8.995, 2.156, 22.598], [1.863, 3.41, 26.296], [7.104, 0.924, 23.02], [7.131, 3.41, 22.408], [1.898, 2.385, 22.654], [5.364, 4.875, 24.904], [5.364, 7.401, 24.71], [5.244, 2.287, 22.664], [5.848, 5.911, 21.785], [0.16, 1.109, 23.108], [9.229, 3.389, 20.69], [7.114, 0.743, 25.194], [0.113, 5.995, 25.192], [5.113, 4.865, 16.685], [3.171, 8.693, 22.521], [7.113, 2.116, 26.664], [0.115, 0.745, 25.195], [4.981, 9.578, 17.542], [7.115, 5.992, 25.192], [8.866, 7.4, 24.71], [5.363, 8.658, 26.292], [1.864, 10.129, 24.905], [9.172, 0.838, 14.737], [2.087, 8.927, 15.975], [0.732, 2.281, 15.75], [7.159, 3.651, 16.82], [8.37, 8.58, 20.375], [10.004, 1.167, 16.156], [3.526, 5.447, 16.92], [1.69, 7.738, 22.667], [2.184, 7.555, 11.33], [0.41, 6.219, 23.091], [7.256, 6.711, 14.67], [10.739, 10.17, 16.593], [3.85, 6.765, 20.24], [8.515, 8.128, 17.716], [8.774, 0.805, 21.057], [2.491, 2.381, 14.08], [2.602, 5.216, 15.503], [5.402, 1.082, 21.046], [10.069, 6.45, 19.172], [7.825, 5.375, 15.546], [8.87, 7.864, 22.572], [8.699, 1.928, 17.133], [1.248, 6.022, 13.778], [2.827, 4.585, 18.183], [7.164, 6.203, 19.124], [8.562, 7.288, 19.188], [8.682, 5.9, 21.306], [5.925, 10.414, 15.085], [6.791, 7.892, 15.744], [4.986, 0.388, 16.377], [3.105, 4.23, 11.596], [1.876, 4.278, 21.033], [2.141, 8.11, 13.932], [7.066, 0.675, 19.208], [3.693, 3.586, 22.806], [5.899, 6.316, 13.768]]}, "run_times": ["melt and quench of 2 cells with the learned potential PET-MAD, 64 runs (180 atoms): 3,535 to 6,091 s each on 4 vCPUs (AMD EPYC).", "r²SCAN relaxation, 128 runs (180 atoms): 208 to 1,401 s each on 16 vCPUs (AMD EPYC, Intel Xeon).", "HSE06 single point (180 atoms): 2,008 s on 16 vCPUs (AMD EPYC)."]}